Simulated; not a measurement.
{"formula": "FeNi3", "space_group": "Pm-3m", "property": "relaxed structure and ground state", "method": {"name": "revPBE", "program": "dft", "in_general": "The crystal is relaxed with density functional theory in a plane-wave PAW code, using revPBE, a GGA functional, with spin. DFT starts from a learned potential's guess (PET-MAD or PET-OMat) where that lies near the starting structure, and from the starting structure too where the guess goes far. A few collinear magnetic orders are tried wherever a moment survives, and the relaxation keeps the starting symmetry unless such an order lowers it. All this is at 0 K, for perfectly ordered crystals, without zero-point energy, spin–orbit coupling, a Hubbard U or long-range dispersion forces."}, "values": {"volume_Å3_per_atom": 11.36, "density_g_per_cm3": 8.47, "formation_energy_eV_per_atom": -0.096, "band_gap_eV": 0.0, "magnetic_order": "ferromagnetic", "net_spin_moment_μB_per_formula_unit": 4.88, "largest_atomic_spin_moment_μB": 2.96}, "structure": {"cell": {"a": 3.569}, "sites": [["Fe", "1a", 0, 0, 0], ["Ni", "3c", 0, 0.5, 0.5]], "relaxed_in": "revPBE", "starting_structure": "a measured one from the Crystallography Open Database", "before_relaxation": {"space_group": "Pm-3m", "cell": {"a": 3.545}, "sites": [["Fe", "1a", 0, 0, 0], ["Ni", "3c", 0, 0.5, 0.5]]}}, "measured": ["Measured at an unlisted temperature: a = 3.545 Å (Ahmed and Bevan, Mineralogical Magazine, 1981; COD 9013941). The relaxed volume is 2.0% larger."], "notes_on_the_results": {"notes": ["Relaxed FeNi₃: space group Pm-3m, 4 atoms in the primitive cell, 11.36 Å³ per atom, 8.47 g/cm³", "Neighbours: Fe has 12 Ni at 2.52 Å [cuboctahedron]. Ni has 4 Fe at 2.52 Å and 8 Ni at 2.52 Å [cuboctahedron]. The shortest Fe–Fe distance is 3.57 Å.", "Formation energy: −0.096 eV per atom, from ferromagnetic bcc Fe (space group Im-3m) and ferromagnetic fcc Ni (space group Fm-3m).", "Magnetism: ferromagnetic, with a net moment of 4.88 μB per formula unit (μ₀M = 1.250 T). The moments within atomic spheres, whose radii are about 0.4 of each atom's shortest bond and so grow with it, are Fe 2.96, Ni 0.70 μB.", "This is the lowest state found from seven collinear starts. On the structure relaxed from parallel spins, rougher runs with fewer k-points give the states these energies in meV per Fe or Ni atom, by the share of Fe–Fe pairs that are opposed: parallel, 0; 1/6 at 3.57 Å, +37; 1/3 at 3.57 Å, +64; 2/3 at 3.57 Å, +71; all at 3.57 Å, +101. With each relaxed and with the full k-points, the best other state of short period lies 64 meV per Fe or Ni atom higher. An order that turns over less often, as with two layers up and two down, or unevenly, as with one spin in four, lies closer to parallel spins, at +37 meV per Fe or Ni atom in the rougher runs, but isn't counted as the best other state. The list leaves out the state without moments, which lies at +303.", "Band gap (revPBE): none, so it is a metal. The density of states at the Fermi level, averaged over about 0.1 eV, is 0.81 per eV per atom. Its spin polarisation is 60%, in favour of the minority spin."]}, "run_times": {"this_calculation": ["revPBE single point, 11 runs: from 3 s (4 atoms, 686 k-points, light settings) to 25 s (16 atoms, 256 k-points, spin-polarised, light settings) on 4 vCPUs, summing to 99 s.", "revPBE relaxation, 2 runs (4 atoms, spin-polarised): 20 s (864 k-points, 7 steps) and 76 s (4,394 k-points, 4 steps) on 4 vCPUs.", "revPBE relaxation (8 atoms, 968 k-points, spin-polarised, 5 steps): 21 s on 16 vCPUs (AMD EPYC).", "revPBE single point with band energies (4 atoms, 4,394 k-points, bands at 176 k-points, spin-polarised): 31 s on 4 vCPUs (Intel Xeon).", "Together these used 21 vCPU-minutes."]}}